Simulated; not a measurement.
{"formula": "Ag2MgTiS4", "space_group": "I-4", "property": "relaxed structure and formation energy", "method": {"name": "r²SCAN", "program": "dft", "known_error": "On compounds other than oxides and halides in our tests, it missed measured formation enthalpies by 0.06 eV per atom and volumes by 1.6% on average. Its competing phases and elements may have used one too. Put on one zero, their energies agreed within 0.13 meV per atom in nine of ten, but about one magnetic run in fifty ended in another state."}, "notes": ["A learned potential took the relaxation's first steps, and DFT finished it. No distortion of lower symmetry was looked for, except any that an order of spins or orbitals brings, so the crystal may be unstable against one.", "The hull is built from a list of measured and predicted phases of these elements, in the same method. Most of those were relaxed by a learned potential and then loosely by DFT, which in a few left the potential's cell as it was.", "In our tests the cohesive energies of 22 transition metals missed by 0.4 eV per atom on average, and a compound carries its elements' errors in proportion.", "A label such as Ag1 counts that element's sites, in the structure's order.", "Our list of phases has no other structure of this formula, so none was compared.", "r²SCAN puts Cu's and Ag's filled d levels too high, so such a compound's gap is typically 0.6 to 1.1 eV too narrow, and can close."], "values": {"formation_energy_eV_per_atom": -1.0, "energy_above_hull_meV_per_atom": 27, "cohesive_energy_eV_per_atom": 3.99, "band_gap_eV": 1.59, "gap_is_direct": false, "least_direct_gap_eV": 1.96, "density_g_per_cm3": 3.8, "volume_Å3_per_atom": 22.7, "magnetic_order": "none", "dimensions_of_bonding": 3, "is_polar": false, "nearest_neighbours_Å": {"Ti–S": 2.28, "Mg–S": 2.44, "Ag–S": 2.55}, "neighbours": {"Ag1": "4 S at 2.55 Å [AgS₄ tetrahedron]", "Ag2": "4 S at 2.56 Å [AgS₄ tetrahedron, angles 105 to 118°]", "Mg": "4 S at 2.44 Å [MgS₄ tetrahedron]", "Ti": "4 S at 2.28 Å [TiS₄ tetrahedron]", "S": "1 Ti at 2.28 Å, 1 Mg at 2.44 Å and 2 Ag at 2.55 and 2.56 Å"}, "shortest_distances_of_other_pairs_Å": {"Ag–Ag": 3.98, "Ag–Mg": 3.98, "Ag–Ti": 3.98, "Mg–Ti": 3.98}, "lowest_mixture_of_other_formulas": [{"formula": "Ag2S", "space_group": "Cmcm", "share_of_atoms": 0.375, "formation_energy_eV_per_atom": -0.125, "structure_is_from": "the Materials Project"}, {"formula": "TiS2", "space_group": "P-3m1", "share_of_atoms": 0.375, "formation_energy_eV_per_atom": -1.498, "structure_is_from": "the Materials Project"}, {"formula": "MgS", "space_group": "Fm-3m", "share_of_atoms": 0.25, "formation_energy_eV_per_atom": -1.677, "structure_is_from": "the Materials Project"}], "energy_above_that_mixture_meV_per_atom": 27}, "structure": {"cell": {"a": 5.747, "c": 10.998}, "sites": [["Ag", "2a", 0, 0, 0], ["Ag", "2c", 0, 0.5, 0.25], ["Mg", "2b", 0, 0, 0.5], ["Ti", "2d", 0, 0.5, 0.75], ["S", "8g", 0.2212, 0.2632, 0.6307]], "relaxed_in": "r²SCAN", "before_relaxation": {"source": "a calculated one from the Alexandria database", "space_group": "I-4", "cell": {"a": 5.77, "c": 11.107}, "sites": [["Ag", "2a", 0, 0, 0], ["Ag", "2c", 0, 0.5, 0.25], ["Mg", "2b", 0, 0, 0.5], ["Ti", "2d", 0, 0.5, 0.75], ["S", "8g", 0.2211, 0.2633, 0.6309]]}}, "notes_on_the_results": {"notes": ["Through its 4 S, each Ag shares corners with 4 Ag (Ag–S–Ag 102°), 4 Mg and 4 Ti. Through its 4 S, Mg shares corners with 8 Ag and 4 Ti. Through its 4 S, Ti shares corners with 8 Ag and 4 Mg.", "The formation energy is relative to fcc Ag, hcp Mg, ω-Ti (lower in r²SCAN than its usual form) and orthorhombic S₈.", "No moments survive from a start with parallel spins.", "The band gap is indirect, from a point near k = (0.46, 0.04, 0) to the zone-boundary point k = (0, 0, 1). The least direct gap lies at a point near k = (0.58, 0.01, 0). Here k is in the reciprocal axes of the conventional cell."]}, "run_times": {"relaxation_and_ground_state": ["The learned potential PET-MAD, first guess at the structure, which DFT may not use (8 atoms): 11 s on 4 vCPUs (Intel Xeon).", "r²SCAN single point, 2 runs (8 atoms): 11 s (4×4×4 k-mesh, spin-polarised) and 14 s (200 k-points) on 4 vCPUs (AMD EPYC).", "r²SCAN relaxation (8 atoms, 4×4×4 k-mesh, 5 steps): 13 s on 4 vCPUs (AMD EPYC).", "r²SCAN single point with band energies, 3 runs (8 atoms, 4×4×4 k-mesh): from 7 s (bands at 15 k-points) to 14 s (bands at 62 k-points) on 4 vCPUs (AMD EPYC), summing to 32 s.", "Together these used 5.4 vCPU-minutes."]}}